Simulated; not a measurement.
{"formula": "Sc3Ag2Sn4", "space_group": "C2/m", "property": "Mössbauer parameters", "of": {"nucleus": "119Sn"}, "method": {"name": "r²SCAN", "program": "dft", "known_error": "In our tests its isomer shifts missed 27 measured ones by 0.12 mm/s on average, and its splittings were typically a quarter off, and too large for tin(II)."}, "notes": ["The parameters are for atoms at rest. Velocities are for the γ ray of 23.87 keV. The splitting has the sign of eQVzz, for the excited level's tabulated quadrupole moment Q of −132 mb (Stone, IAEA, INDC(NDS)-0833, 2021). A site's number counts its element's sites in the structure's order.", "The isomer shift is against CaSnO₃ or SnO₂, from the density at the nucleus by a straight line that is fitted to the measured shifts of 27 sites. How well it ranks similar crystals hasn't been tested.", "Spin–orbit coupling is left out, which can move the gradients at and beside Sn. In our tests it moved some heavy elements' by next to nothing, and Bi's in Bi₂Se₃ by over half."], "structure": {"cell": {"a": 15.882, "b": 4.312, "c": 6.603, "beta": 114.84}, "sites": [["Sc", "2a", 0, 0, 0], ["Sc", "4i", 0.1221, 0, 0.6095], ["Ag", "4i", 0.3131, 0, 0.0221], ["Sn", "4i", 0.2138, 0, 0.2961], ["Sn", "4i", 0.497, 0, 0.71]], "relaxed_in": "r²SCAN", "starting_structure": "a calculated one from the Alexandria database"}, "values": {"sites": {"Sn1": {"isomer_shift_mm_per_s": 2.06, "quadrupole_splitting_mm_per_s": 1.48, "Vzz_1e21_V_per_m2": -17.9, "asymmetry": 0.05, "Vzz_axis": "along a"}, "Sn2": {"isomer_shift_mm_per_s": 1.96, "quadrupole_splitting_mm_per_s": 1.23, "Vzz_1e21_V_per_m2": -14.0, "asymmetry": 0.59, "Vzz_axis": "along b"}}, "mean_isomer_shift_mm_per_s": 2.01}, "ground_state": {"method": "r²SCAN", "program": "dft", "energy_above_hull_meV_per_atom": 83, "magnetic_order": "none"}, "notes_on_the_results": {"notes": ["By Löwdin's projections, Sn1's valence shell holds 1.55 s and 3.06 p electrons, of which the p orbital along the axis of Vzz holds 1.17 electrons, and the two across it 0.95 each on average; Sn2's valence shell holds 1.45 s and 3.23 p electrons, of which the p orbital along the axis of Vzz holds 1.20 electrons, and the two across it 1.01 each on average. These counts move charge from anions to cations, so they compare only between sites with like neighbours, and to about 0.03 electron. In our tests such counts followed large changes of a gradient, but not always those of about 10%. In a few test crystals an s electron was worth about +3.6 mm/s of shift, and a p electron −0.4."]}, "run_times": {"this_property": ["r²SCAN single point with electric field gradients, 2 runs (9 atoms): 23 s (1,024 k-points) and 44 s (2,340 k-points) on 16 vCPUs (AMD EPYC).", "r²SCAN single point (9 atoms, 480 k-points): 16 s on 16 vCPUs (AMD EPYC).", "Together these used 22 vCPU-minutes."]}}